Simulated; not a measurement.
{"film": "fluorosilicate glass (SiOF) with 7% F", "guest": "K", "charge": "+1", "method": "Plane-wave PAW DFT in our DFT code, at Γ, in fixed periodic cells with one added atom of the guest. Many starts were proposed by a learned potential, and r²SCAN found every structure here, with a cutoff of 330 eV, coarse grids and a held total spin. Energies are single points at those structures, with a free spin and the program's search for lower electronic states, in r²SCAN, r²SCAN+rVV10 and PBEsol at 570 eV, and in HSE06 and DD-PBE0 at 510 eV. (The cutoffs are smooth, and the program's warnings quote their upper ends, 10% higher.) Another method may prefer another site, spin or path than r²SCAN's. DD-PBE0 is PBE0 with 1/ε∞ of exact exchange, here 0.48. A full shell with a wide gap was tested for a magnetic state only in r²SCAN. There is no spin–orbit coupling, and no thermal or zero-point term. A cell's highest filled and lowest empty Kohn–Sham levels are given where they lie at the guest, shifted for its images, which can put them outside the gap.", "cells": "The film is modelled by 5 periodic cells, with no surface, which were chosen from 12 for a low energy and a wide gap. Each was built from chosen groups, with no dangling bond, by Wooten, Winer and Weaire's bond switching on our own rough springs, at a chosen 2.1 g/cm³, so its chemistry is assumed, and a deposited film has more defects. The learned potential PET-MAD-S 1.6 then relaxed each, with or without a brief anneal, and kept whichever of 50 or more local disturbances lowered it, and r²SCAN+rVV10 relaxed it to zero stress. This record uses 3 of them.", "check_against_measurements": "This film and charge haven't been checked. In the method's main check, which it missed, singly charged ions' barriers in SiO₂ and As₂Se₃ were about a quarter too low. Six looser comparisons were from 56% too low to 31% too high, and four disputed or doubtful measurements were missed by factors of 2 to 9.", "known_errors": "Cells' barriers scatter by a median 21% of their mean. A missed chain leaves a barrier too high, and a missed site too low. Searched twice as hard from another seed, 11 barriers under 2.8 eV moved by a mean of 7% (37% at worst). Higher ones are usually too high: 11 moved by a mean of 12% (39% at worst), mostly downwards. The RPA, at r²SCAN's structures, differed from 113 full shells' barriers by a mean of 4%, and VASP's r²SCAN from 14 barriers by 1%. In cells four times as large, 9 barriers at charge +1 moved by a mean of 1.4%, and 3 other saddles weren't found again. Real films have rarer and deeper traps, and other defects, than a few small cells do.", "film_alone": {"atoms_in_a_cell": {"Si": 36, "F": 8, "O": 68}, "density_g_per_cm3": 2.2, "r²SCAN_permittivity_at_Γ_as_a_median_of_three_cells": {"static": 3.58, "optical": 2.07}, "gap_at_Γ_eV": {"r²SCAN": 6.57, "r²SCAN+rVV10": 6.45, "PBEsol": 5.86, "HSE06": 7.68, "DD-PBE0": 10.86}}, "definitions": "A cell's barrier is the highest top on the lowest chain of hops found that takes the guest from its lowest site to a site at least 10 Å away, and counts from the lowest site. The search, in r²SCAN, pulled the guest from the low sites in many directions, ran elastic bands between some of them, converged the saddles that mattered, and relaxed to both sides of each. The other methods were run only at the first site and r²SCAN's one or two highest tops, so they can miss their own highest. It's that atom's own barrier, with no field and no other defect. The charge is the whole cell's, and the barrier has no correction for its images. The film's strain energy is that of its atoms as they stand, with the guest taken away, over the untouched film. Its lasting change compares the last site with the first, each emptied and relaxed. Two of the film's atoms count as bonded up to 0.33 Å over their covalent radii's sum, unless both are Si, Ge, B or P and they share two or more N, O or C neighbours. A bond is listed as broken or made only if their distance also changes by over 0.5 Å, and a metal's contacts with metals, Si or Ge aren't listed.", "this_charge's_mean_energy_over_the_stablest_at_mid-gap_eV": {"r²SCAN": 0.0, "HSE06": 0.0}, "mean_barrier_eV": {"r²SCAN": 0.99, "r²SCAN+rVV10": 0.97, "PBEsol": 0.9, "HSE06": 1.04, "DD-PBE0": 1.0}, "methods_spread_percent_of_r²SCAN's": 14, "methods_agree_on_the_cells'_order": true, "rates": {"about": "log₁₀ of the rate a second of such a move, from each method's mean barrier, with an assumed prefactor of 10¹³ a second, no field, and the film and the charge unchanged. An error of 0.2 eV is 1.5 powers of ten at 400 °C.", "100 °C": {"r²SCAN": -0.4, "r²SCAN+rVV10": -0.1, "PBEsol": 0.8, "HSE06": -1.0, "DD-PBE0": -0.5, "r²SCAN's_slowest_and_fastest_cells": [-4.2, 3.0]}, "400 °C": {"r²SCAN": 5.6, "r²SCAN+rVV10": 5.7, "PBEsol": 6.3, "HSE06": 5.2, "DD-PBE0": 5.5, "r²SCAN's_slowest_and_fastest_cells": [3.5, 7.4]}}, "by_cell": {"cell 1": {"search": "164 pulls and 2 bands met 12 sites and 9 converged saddles, in 4,428 force calls, of which the last 3,704 gained little or nothing.", "barrier_eV": {"r²SCAN": 1.27, "r²SCAN+rVV10": 1.24, "PBEsol": 1.15, "HSE06": 1.33, "DD-PBE0": 1.27, "RPA on r²SCAN's orbitals, at Γ only, with a screening cutoff of 400 eV": 1.24}, "r²SCAN": {"lowest_site": {"film's_bonds_changed": "none", "neighbours_Å": "F 2.66, F 2.71, O 2.87, O 2.93, O 2.95", "guest's_Bader_charge_e": 0.94, "cell's_moment_μB": 0, "film's_strain_energy_eV": 0.22, "atoms_within_3.6_Å_of_the_guest_xyz": "F 0.31 2.60 -0.47; F 0.81 0.17 -2.58; O -1.66 -1.48 -1.81; O -0.22 -2.91 -0.19; O -1.95 0.10 2.21; O -3.23 0.55 -1.31; O -0.61 -2.06 2.80; Si -1.34 -3.01 -1.37"}, "highest_top": {"distance_from_the_lowest_site_Å": 8.3, "film's_bonds_changed_since_then": "none", "neighbours_Å": "F 2.41, O 2.56, O 2.63, O 2.64, O 2.69, O 3.10", "guest's_Bader_charge_e": 0.9, "cell's_moment_μB": 0, "film's_strain_energy_eV": 0.82, "atoms_within_3.6_Å_of_the_guest_xyz": "F 0.46 2.35 -0.25; O -1.55 -0.16 -2.04; O -1.26 -2.24 -0.57; O 1.69 -0.68 1.91; O -0.58 -1.81 1.91; O 2.66 1.40 0.78; Si -1.91 -1.76 -1.98; Si -1.47 -2.77 0.95; Si 3.06 -0.07 1.32; Si 1.87 2.75 0.42; Si 0.82 -1.77 2.74"}, "hops": [{"top_eV": 0.59, "neighbours_at_the_top_Å": "O 2.62, O 2.64, O 2.85, O 2.85, O 2.98, O 3.08", "next_site_eV": 0.33, "neighbours_there_Å": "O 2.74, F 2.77, O 2.77, O 2.95, O 3.03", "guest_moves_Å": 5.6, "film's_largest_move_Å": 0.2}, {"top_eV": 1.27, "neighbours_at_the_top_Å": "F 2.41, O 2.56, O 2.63, O 2.64, O 2.69, O 3.10", "next_site_eV": 0.3, "neighbours_there_Å": "F 2.63, O 2.81, O 2.89, O 2.98, F 3.05, O 3.12", "guest_moves_Å": 5.4, "film's_largest_move_Å": 0.5}], "film's_bonds_changed_at_the_end": "none", "lasting_change_in_the_film_eV": 0.0}}, "cell 2": {"search": "148 pulls and 0 bands met 14 sites and 5 converged saddles, in 3,039 force calls, until nothing was left to try.", "barrier_eV": {"r²SCAN": 0.96, "r²SCAN+rVV10": 0.94, "PBEsol": 0.84, "HSE06": 1.01, "DD-PBE0": 1.03}, "r²SCAN": {"lowest_site": {"film's_bonds_changed": "none", "neighbours_Å": "F 2.69, F 2.74, O 2.84, O 2.87, O 3.19", "guest's_Bader_charge_e": 0.93, "cell's_moment_μB": 0, "film's_strain_energy_eV": 0.23, "atoms_within_3.6_Å_of_the_guest_xyz": "F 0.33 -1.13 2.41; F 2.22 -1.55 0.43; O -1.12 -2.57 -0.49; O -1.29 2.30 1.13; O -3.19 0.18 0.00; O -0.17 -1.76 -2.78; O -2.61 -1.91 1.54; Si -0.35 -3.05 -1.85; O -2.52 0.52 2.51; O 0.52 3.55 -0.32"}, "highest_top": {"distance_from_the_lowest_site_Å": 5.2, "film's_bonds_changed_since_then": "none", "neighbours_Å": "O 2.56, O 2.58, F 2.59, O 2.69, O 3.09", "guest's_Bader_charge_e": 0.9, "cell's_moment_μB": 0, "film's_strain_energy_eV": 0.6, "atoms_within_3.6_Å_of_the_guest_xyz": "O 1.08 -0.68 -2.22; O -0.67 -0.20 2.48; F 2.55 -0.45 -0.21; O -1.94 1.52 1.09; Si -2.17 0.31 2.13; O -1.15 2.65 -1.10; Si 2.57 -0.24 -1.79; O -2.90 -0.91 1.35; Si -2.47 2.33 -0.21; O -0.10 -2.69 2.18"}, "hops": [{"top_eV": 0.96, "neighbours_at_the_top_Å": "O 2.56, O 2.58, F 2.59, O 2.69, O 3.09", "next_site_eV": 0.42, "neighbours_there_Å": "O 2.69, O 2.77, O 2.80, O 2.81, O 2.86, O 3.07, F 3.18, O 3.27", "guest_moves_Å": 6.6, "film's_largest_move_Å": 0.2, "lesser_sites_passed": 1}, {"top_eV": 0.67, "neighbours_at_the_top_Å": "O 2.60, O 2.67, O 2.71, O 2.73, O 3.02, O 3.13, O 3.22", "next_site_eV": 0.22, "neighbours_there_Å": "O 2.79, O 2.89, O 2.96, O 3.03, O 3.10, O 3.25", "guest_moves_Å": 6.9, "film's_largest_move_Å": 0.2, "lesser_sites_passed": 1}], "film's_bonds_changed_at_the_end": "none", "lasting_change_in_the_film_eV": 0.0}}, "cell 3": {"search": "182 pulls and 3 bands met 15 sites and 4 converged saddles, in 4,027 force calls, of which the last 3,522 gained little or nothing.", "barrier_eV": {"r²SCAN": 0.74, "r²SCAN+rVV10": 0.74, "PBEsol": 0.7, "HSE06": 0.77, "DD-PBE0": 0.7}, "r²SCAN": {"lowest_site": {"film's_bonds_changed": "none", "neighbours_Å": "O 2.73, O 2.75, O 2.94, O 3.00, O 3.04, O 3.22, O 3.29", "guest's_Bader_charge_e": 0.92, "cell's_moment_μB": 0, "film's_strain_energy_eV": 0.25, "atoms_within_3.6_Å_of_the_guest_xyz": "O 0.95 -0.33 -2.54; O 0.93 -1.60 2.03; O -1.06 1.54 2.26; O -2.56 0.67 -1.42; O 0.82 2.80 0.84; O 1.62 -2.78 -0.12; O 3.09 0.29 -1.08; Si -0.32 2.97 1.98"}, "highest_top": {"distance_from_the_lowest_site_Å": 9.0, "film's_bonds_changed_since_then": "none", "neighbours_Å": "O 2.56, O 2.58, O 2.73, O 2.74, O 2.75, O 2.96, F 3.19", "guest's_Bader_charge_e": 0.89, "cell's_moment_μB": 0, "film's_strain_energy_eV": 0.46, "atoms_within_3.6_Å_of_the_guest_xyz": "O -1.38 2.11 -0.41; O 0.80 -1.29 2.08; O 0.85 -2.59 -0.12; O -0.05 -1.48 -2.31; O 0.55 2.32 1.37; O -1.84 0.42 -2.27; Si 0.46 -2.76 1.45; Si -0.38 3.15 0.34; F -2.78 -0.36 1.52; Si -1.61 -1.13 -2.65; Si 0.69 -2.80 -1.71; Si -1.84 2.01 -1.98; O -1.13 -2.99 1.55; Si 1.25 -0.34 3.32"}, "hops": [{"top_eV": 0.21, "neighbours_at_the_top_Å": "F 2.68, O 2.84, O 2.89, O 2.90, O 3.11", "next_site_eV": 0.07, "neighbours_there_Å": "O 2.77, O 2.79, O 2.80, F 2.81, F 3.03", "guest_moves_Å": 5.7, "film's_largest_move_Å": 0.3}, {"top_eV": 0.74, "neighbours_at_the_top_Å": "O 2.56, O 2.58, O 2.73, O 2.74, O 2.75, O 2.96, F 3.19", "next_site_eV": 0.54, "neighbours_there_Å": "F 2.51, O 2.56, O 2.66, O 2.88, O 3.03, O 3.05, O 3.10, O 3.10, O 3.12", "guest_moves_Å": 5.8, "film's_largest_move_Å": 0.4, "lesser_sites_passed": 1}], "film's_bonds_changed_at_the_end": "none", "lasting_change_in_the_film_eV": 0.0}}}, "run_times": ["further relaxations at one charge, in r²SCAN at the searches' cutoff, in our DFT code, 3 runs (113 atoms): 645 to 784 s each on 8 vCPUs (AMD EPYC).", "a stretch of the search for hops, in r²SCAN at the searches' cutoff, in our DFT code, 6 runs (113 atoms): 2,364 to 7,367 s each on 8 vCPUs (AMD EPYC).", "single points in r²SCAN, with the search for lower states, in our DFT code, 6 runs (112 to 113 atoms): 92 to 366 s each on 8 vCPUs (AMD EPYC).", "single points in r²SCAN, then r²SCAN+rVV10, then PBEsol, with the search for lower states, in our DFT code, 6 runs (113 atoms): 81 to 124 s each on 8 vCPUs (AMD EPYC, Intel Xeon).", "single points in HSE06, then DD-PBE0, with the search for lower states, in our DFT code, 6 runs (113 atoms): 15 to 23 s each on one H200.", "relaxations of the film with the guest taken out, in r²SCAN at the searches' cutoff, in our DFT code, 3 runs (112 atoms): 124 to 214 s each on 4 vCPUs (AMD EPYC).", "single point with r²SCAN, then the RPA, in our DFT code, 2 runs (113 atoms): 54 to 59 s each on one H200."]}